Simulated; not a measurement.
{"property": "binding of a point defect to a dislocation", "host": "C", "host_structure": "diamond-cubic", "dislocation": "90° Shockley partial", "burgers_vector": "1/6⟨112⟩, 1.45 Å long", "line": "⟨110⟩", "glide_plane": "{111}", "form": "glide set, with the double-period reconstruction", "defect": "interstitial O", "series": ["Interstitials at the 90° Shockley partial (double period) in diamond, by defect", "Interstitial O at the dislocations of diamond, by dislocation", "Interstitial O at the 90° Shockley partial (double period) in diamond-cubic elements, by host"], "definition": "The defect's energy in the perfect crystal less that at its best place found at the core, each over the same cell without it, so that a positive value means attraction. The defect is defined by the atoms added and removed, and may take any shape. The main value has the Fermi level at the middle of each method's own gap, and on each side the charge that HSE06 makes stable there, among those found. The cores' own bands keep their filling.", "cell": "A periodic cell of 576 atoms, 10.1 Å long along the line, has two straight dislocations of opposite sign, joined by a ribbon of intrinsic stacking fault. Each lies 12 Å from the nearest other, and the cell was strained to cancel its mean stress, except along the line. One dislocation takes the defect.", "method": "Plane-wave PAW DFT in our DFT code, at 0 K, with no vibrations or spin–orbit coupling. Every run has a cutoff of 330 eV (the middle of its fade, and below the program's default for many elements) and Gaussian smearing of 0.01 eV. r²SCAN relaxed the structures, at its own lattice. The values in HSE06 and a dielectric-dependent r²SCAN hybrid (17.3% exact exchange, which is 1/ε∞ in r²SCAN) are single points on those. Each supercell's energy follows our DFT code's search for lower electronic states, magnetic ones included. The reference is a perfect supercell of 576 atoms with the same length along the line. Forces are under 0.02 eV/Å, at the k-point (¼, ¼, ¼). Charged cells have Kumagai and Oba's correction, with r²SCAN's static permittivity (a mean of 5.8), and the two cells are aligned by the potential at the atoms farthest from the cores. A charge counts only where our own test finds its carriers bound to the defect, and not spread through the cell or along a core. A carrier that only a hybrid's own relaxation would trap is missed.", "search": "At the core the learned potential PET-MAD made 96 relaxations, from unlike hollows and other places and from random leaps. At each charge of the main search another learned potential relaxed 76 starts. In 8 more in all, the interstitial had changed places with a near atom. DFT relaxed 1 structures: the lowest of those. The perfect crystal was searched likewise, with 7 in DFT.", "known_errors": "This kind of calculation missed its small check against measurements. In Si, r²SCAN binds neutral O 44% and neutral B 90% more strongly than measured, and neutral Au 53% more weakly, though measurements average over sites. A weaker check of sites, mostly against images of nitride alloys, passed with 9 of 10: in eight cases in GaN, AlN and diamond (four from one experiment) r²SCAN puts the solute on the observed side of the core, as its size alone would, and in GaN it picks the dislocation that gathers more Al, but not the one that gathers more Mg. Binding energies in other hosts, and the charge levels, are unchecked. In 15 repeats, a cell with 1.8 times the atoms changed r²SCAN's binding by 0.025 eV (3%) on average, and by up to 0.08 eV (20%) for a charged dopant in GaAs. In 5, a longer line changed it by 0.016 eV (1%) on average. In 29 random cases, two searches from different seeds, one twice as wide and neither with exchanges of atoms, gave main values within 0.05 eV in 25. For a vacancy and an interstitial in SiC they differed by 0.6 and 0.7 eV (19 and 66%). In 6 cases the energy at some charge differed by over 0.1 eV, so the other charges and the levels are less sure. On 67 bindings in 14 semiconductors, r²SCAN in VASP differed by 0.024 eV (2%) on average, and at most by 0.18 eV (43%), for Cu in InP. That leaves out five in which VASP ended in another spin state, and those in which it gave no value. In 58 tests of r²SCAN, PBEsol and RPBE on small cells, these settings gave forces within 0.5% of those at 600 eV with the default cores.", "charge": {"at_the_core": 0, "in_the_perfect_crystal": 0}, "binding_energy_eV": {"r²SCAN": 5.88, "HSE06": 5.84, "dielectric-dependent r²SCAN hybrid": 5.96}, "agreement": "All find attraction. They span 0.12 eV, or 2% of their mean size.", "by_charge": {"+2": {"r²SCAN at the core": "not calculated", "r²SCAN in the perfect crystal": "leaves holes in a band"}, "+1": {"r²SCAN at the core": "not calculated", "r²SCAN in the perfect crystal": "3 C at 1.27–1.45 Å, 1.0 μB, and metastable, as freeing carriers to a band gains 1.10 eV"}, "0": {"r²SCAN at the core": "2 C at 1.31–1.32 Å, 0.0 μB", "r²SCAN in the perfect crystal": "2 C at 1.27 Å, 0.0 μB", "binding_eV": {"r²SCAN": 5.88, "HSE06": 5.84}}}, "charge_levels": {"about": "Transitions between the charges that count, in eV above the perfect crystal's valence edge, so with no shallow, hydrogen-like ones. HSE06 has only the charges that r²SCAN makes stable in or near its gap, at the core or in the crystal. The core's are given only within the window in which the clean core stays neutral, as judged by the clean array's bands and by opening a bond to trap two carriers.", "r²SCAN": {"crystal's_gap": 4.38, "in_the_perfect_crystal": "none found", "window": [0.01, 3.88], "at_the_core": "none found", "binding_eV_with_the_Fermi_level_at_the_window's_ends": [5.88, 5.88]}, "HSE06": {"crystal's_gap": 5.29, "in_the_perfect_crystal": "none found", "window": [0.01, 4.81], "at_the_core": "none found", "binding_eV_with_the_Fermi_level_at_the_window's_ends": [5.84, 5.84]}}, "structures_in_r²SCAN": {"about": "Of the main states. Atoms are given in Å from the guest, with z along the line, and at the core y normal to {111}. The crystal's nearest neighbours are 1.54 Å apart. An interstitial's clean site is the six nearest atoms of the clean cell. A Löwdin charge depends on its basis, and suits only a comparison of the two places.", "clean_core": {"period_ang": 5.03, "in_5.03_ang_of_line": {"rings_of_3_4_5_or_7_atoms": {"5": 4, "7": 8}, "atoms_without_their_four_usual_neighbours": {}}, "shortest_and_longest_bonds_ang": {"C–C": [1.48, 1.71]}, "least_and_greatest_bond_angle_deg": [94, 133]}, "at_the_core": {"ang_from_the_core's_middle": 1.5, "side": "away from the extra half-plane (stretched)", "clean_site's_Voronoi_volume_percent_over_the_crystal's": 7.6, "electron's_potential_energy_at_the_clean_site_over_the_far_atoms'_eV": -0.25, "nearest_atoms": "2 C at 1.31–1.32 Å", "host_atoms_that_moved_over_0.3_bonds": 0, "Lowdin_charge_e": -0.32, "moment_added_to_the_cell_muB": 0.0, "atoms": ["O 0.00 0.00 0.00", "C -1.31 0.10 -0.01", "C 1.02 0.84 -0.08", "C -1.47 -1.42 0.11", "C 1.66 0.31 1.19", "C 1.66 0.31 -1.36", "C 1.04 -1.93 -0.24", "C -0.50 -1.96 -0.93", "C -1.74 0.72 1.26", "C -1.72 0.72 -1.32", "C 1.69 -1.28 1.11", "C 0.71 2.36 -0.08", "C -0.73 0.22 -2.49", "C -0.73 0.22 2.49", "C 1.80 -1.28 -1.38", "C 0.76 0.81 2.43", "C -0.37 -1.32 -2.37"]}, "in_the_perfect_crystal": {"nearest_atoms": "2 C at 1.27 Å", "host_atoms_that_moved_over_0.3_bonds": 0, "Lowdin_charge_e": -0.3, "moment_added_to_the_cell_muB": 0.0, "relaxation_volume_from_the_cell's_pressure_ang3": 10.0, "atoms": ["O 0.00 0.00 0.00", "C 0.00 1.19 -0.44", "C 0.00 -1.19 -0.44", "C -0.76 1.51 0.86", "C 0.76 -1.51 0.86", "C -1.48 -1.44 -0.45", "C 1.48 1.44 -0.45", "C 0.00 0.81 2.07", "C 0.00 -0.81 2.07", "C 0.74 -1.39 -1.72", "C -0.74 1.39 -1.72", "C 2.14 0.79 0.81", "C -2.14 -0.79 0.81", "C -2.16 0.81 0.81", "C 2.16 -0.81 0.81"]}}, "run_times": ["r²SCAN relaxation of the host alone in the dipole's cell, with a search for lower electronic states, in our DFT code (576 atoms): 310 s on 8 vCPUs (AMD EPYC).", "a search of a defect's sites and shapes, with the learned potential PET-MAD, 2 runs (576 atoms): 397 to 822 s each on 16 vCPUs (AMD EPYC, Intel Xeon).", "r²SCAN relaxation of the defect in the dipole's cell, with a search for lower electronic states, in our DFT code (577 atoms): 14 s on one H100.", "relaxations with a learned potential, and not DFT, 9 runs (577 atoms): 5 to 41 s each on one shared H100.", "HSE06 single point of the defect in the dipole's cell, with a search for lower electronic states, in our DFT code (577 atoms): 24 s on one H100.", "HSE06 single point of the host alone in the dipole's cell, with a search for lower electronic states, in our DFT code (576 atoms): 22 s on one H200.", "r²SCAN relaxation of carriers that the clean core traps, in the dipole's cell, with a search for lower electronic states, in our DFT code, 2 runs (576 atoms): 314 to 429 s each on 8 vCPUs (AMD EPYC).", "dielectric-dependent r²SCAN hybrid single point of the defect in the dipole's cell, with a search for lower electronic states, in our DFT code (577 atoms): 28 s on one H100.", "dielectric-dependent r²SCAN hybrid single point of the host alone in the dipole's cell, with a search for lower electronic states, in our DFT code (576 atoms): 29 s on one H100.", "r²SCAN relaxation of the host alone in the perfect supercell, with a search for lower electronic states, in our DFT code (576 atoms): 261 s on 8 vCPUs (AMD EPYC).", "r²SCAN relaxation of the defect in the perfect supercell, with a search for lower electronic states, in our DFT code, 7 runs (577 atoms): 15 to 40 s each on one H100.", "HSE06 single point of the defect in the perfect supercell, with a search for lower electronic states, in our DFT code (577 atoms): 24 s on one H100.", "HSE06 single point of the host alone in the perfect supercell, with a search for lower electronic states, in our DFT code (576 atoms): 25 s on one H200.", "dielectric-dependent r²SCAN hybrid single point of the defect in the perfect supercell, with a search for lower electronic states, in our DFT code (577 atoms): 28 s on one H100.", "dielectric-dependent r²SCAN hybrid single point of the host alone in the perfect supercell, with a search for lower electronic states, in our DFT code (576 atoms): 42 s on one H200."]}